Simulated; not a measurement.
{"formula": "BaAgP", "space_group": "P-6m2", "property": "relaxed structure and formation energy", "method": {"name": "r²SCAN+rVV10", "program": "dft"}, "notes": ["A learned potential took the relaxation's first steps, and DFT finished it. No distortion of lower symmetry was looked for, except any that an order of spins or orbitals brings, so the crystal may be unstable against one.", "The hull is built from a list of measured and predicted phases of these elements, in the same method. Most of those were relaxed by a learned potential and then loosely by DFT, which in a few left the potential's cell as it was.", "In our tests the cohesive energies of 22 transition metals missed by 0.4 eV per atom on average, and a compound carries its elements' errors in proportion.", "The formation energy is relative to bcc Ba, fcc Ag and black P (measured enthalpies usually start from red P or else from white P, which lies higher)."], "caution": "Some of these results are doubtful; see the notes after them.", "values": {"formation_energy_eV_per_atom": -0.871, "energy_above_hull_meV_per_atom": 21, "cohesive_energy_eV_per_atom": 3.85, "band_gap_eV": 0.32, "gap_is_direct": false, "least_direct_gap_eV": 1.01, "density_g_per_cm3": 5.93, "volume_Å3_per_atom": 25.76, "magnetic_order": "none", "dimensions_of_bonding": 3, "is_polar": false, "nearest_neighbours_Å": {"Ag–P": 2.57, "Ba–Ag": 3.42}, "neighbours": {"Ba": "6 Ag at 3.42 Å and 6 P at 3.42 Å [BaP₆ trigonal prism]", "Ag": "3 P at 2.57 Å and 6 Ba at 3.42 Å [AgP₃ trigonal plane]", "P": "3 Ag at 2.57 Å and 6 Ba at 3.42 Å"}, "lowest_mixture_of_other_formulas": [{"formula": "Ba5P4", "space_group": "Cmce", "share_of_atoms": 0.375, "formation_energy_eV_per_atom": -1.291, "structure_is_from": "the Materials Project"}, {"formula": "Ag", "share_of_atoms": 0.333}, {"formula": "Ba3P4", "space_group": "Fdd2", "share_of_atoms": 0.292, "formation_energy_eV_per_atom": -1.186, "structure_is_from": "the Materials Project"}], "energy_above_that_mixture_meV_per_atom": -41}, "measured": ["Measured on BaAgP (P63/mmc): volume 25.76 Å³/atom (diffraction)."], "structure": {"cell": {"a": 4.443, "c": 4.52}, "sites": [["Ba", "1a", 0, 0, 0], ["Ag", "1d", "1/3", "2/3", 0.5], ["P", "1f", "2/3", "1/3", 0.5]], "relaxed_in": "r²SCAN+rVV10", "before_relaxation": {"source": "a calculated one from the Alexandria database", "space_group": "P-6m2", "cell": {"a": 4.492, "c": 4.593}, "sites": [["Ba", "1a", 0, 0, 0], ["Ag", "1d", "1/3", "2/3", 0.5], ["P", "1f", "2/3", "1/3", 0.5]]}}, "notes_on_the_results": {"notes": ["With a gap as narrow as this crystal's, r²SCAN+rVV10 can put the wrong valley lowest, as it does in Ge.", "Through its 6 P, Ba shares faces with 2 Ba, edges with 6 Ba and 6 Ag, and corners with 12 Ba (Ba–P–Ba 136°) and 6 Ag. Through its 3 P, Ag shares edges with 6 Ba, and corners with 6 Ba and 6 Ag (Ag–P–Ag 120°).", "The crystal lies 21 meV per atom above another structure of this formula, a measured one (COD 7209317) in space group P6_3/mmc. That structure has a formation energy of −0.892 eV per atom and 25.7 Å³ per atom, and is listed with 6 atoms in its primitive cell. On its own mesh of k-points, that structure's gap is 0.5 eV in r²SCAN+rVV10 (a full calculation, which looks between those k-points, may find it up to 1 eV narrower, or closed).", "No moments survive from a start with parallel spins.", "The band gap is indirect, from A to a point near k = (0.39, 0, 0.5). The least direct gap lies at Γ. Here k is in the reciprocal axes of the conventional cell.", "In r²SCAN+rVV10, a gap as narrow as this crystal's is often half the real one, or less."], "on_the_method": {"known_error": "On compounds with a large volume per atom in our tests, it missed measured formation enthalpies by 0.06 eV per atom and volumes by 1.7% on average. Its competing phases and elements may have used any of our builds. Put on one zero, their energies agreed within 0.13 meV per atom in nine of ten, but about one magnetic run in fifty ended in another state."}}, "run_times": {"relaxation_and_ground_state": ["The learned potential PET-MAD, first guess at the structure, which DFT may not use (3 atoms): 11 s on 4 vCPUs (Intel Xeon).", "r²SCAN+rVV10 single point, 5 runs (3 atoms): from 5 s (5×5×5 k-mesh, spin-polarised) to 8 s (800 k-points) on 4 vCPUs (AMD EPYC), summing to 31 s.", "r²SCAN+rVV10 relaxation (3 atoms, 7×7×7 k-mesh, 5 steps): 9 s on 4 vCPUs (AMD EPYC).", "r²SCAN+rVV10 single point with band energies, 3 runs (3 atoms, 7×7×7 k-mesh): from 6 s (bands at 16 k-points) to 9 s (bands at 134 k-points) on 4 vCPUs (AMD EPYC), summing to 21 s.", "Together these used 4.8 vCPU-minutes."]}}